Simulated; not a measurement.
{"formula": "Mn2P2O7", "space_group": "C2/m", "property": "relaxed structure and ground state", "method": {"name": "PBEsol", "program": "dft", "in_general": "The crystal is relaxed with density functional theory in a plane-wave PAW code, using PBEsol, a GGA functional, with spin. DFT starts from a learned potential's guess (PET-MAD or PET-OMat) where that lies near the starting structure, and from the starting structure too where the guess goes far. A few collinear magnetic orders are tried wherever a moment survives, and the relaxation keeps the starting symmetry unless such an order lowers it. All this is at 0 K, for perfectly ordered crystals, without zero-point energy, spin–orbit coupling, a Hubbard U or long-range dispersion forces."}, "structure": {"cell": {"a": 6.617, "b": 8.514, "c": 4.549, "beta": 102.87}, "sites": [["Mn", "4g", 0, 0.3094, 0], ["P", "4i", 0.2176, 0, 0.4068], ["O", "2c", 0, 0, 0.5], ["O", "4i", 0.3767, 0, 0.7085], ["O", "8j", 0.2258, 0.1496, 0.2219]], "relaxed_in": "PBEsol", "starting_structure": "a calculated one from the Materials Project", "before_relaxation": {"space_group": "C2/m", "cell": {"a": 6.617, "b": 8.546, "c": 4.537, "beta": 102.53}, "sites": [["Mn", "4g", 0, 0.3089, 0], ["P", "4i", 0.2167, 0, 0.4089], ["O", "2c", 0, 0, 0.5], ["O", "4i", 0.3733, 0, 0.7079], ["O", "8j", 0.2259, 0.1477, 0.2252]]}}, "values": {"volume_Å3_per_atom": 11.36, "density_g_per_cm3": 3.77, "formation_energy_eV_per_atom": -1.982, "band_gap_eV": 2.39, "least_direct_gap_eV": 2.39, "magnetic_order": "antiferromagnetic", "net_spin_moment_μB_per_formula_unit": 0.0, "largest_atomic_spin_moment_μB": 4.09}, "notes_on_the_results": {"notes": ["Relaxed Mn₂P₂O₇: space group C2/m, 11 atoms in the primitive cell, 11.36 Å³ per atom, 3.77 g/cm³", "Neighbours: Mn has 6 O (2 at 2.10, 2 at 2.14 and 2 at 2.29 Å). P has 4 O (3 at 1.53 and 1 at 1.59 Å). O1 has 2 P at 1.59 Å (180° apart). O2 has 1 P at 1.53 Å and 2 Mn at 2.14 Å. O3 has 1 P at 1.53 Å and 2 Mn at 2.10 and 2.29 Å. The shortest Mn–Mn distance is 3.25 Å.", "Formation energy: −1.982 eV per atom, from α-Mn (space group I-43m, taken as ferrimagnetic, unlike the real metal), black P (space group Cmce; measured enthalpies start from red P or else from white P, which lies higher) and O₂ molecules.", "Magnetism: antiferromagnetic, with no net moment. Spins are opposed in all of the Mn–Mn pairs at 3.25 Å and in all at 3.46 Å. The moments within atomic spheres, whose radii are about 0.4 of each atom's shortest bond and so grow with it, are Mn ±4.09 μB.", "This is the lowest state found from 12 collinear starts. On the structure relaxed from parallel spins, rougher runs with fewer k-points give the states these energies in meV per Mn, by the share of Mn–Mn pairs that are opposed: this order (all at 3.27 Å, all at 3.46 Å and all at 4.54 Å), −16.0; all at 3.27 Å, none at 3.46 Å and none at 4.54 Å, −13.5; all at 3.27 Å, all at 3.46 Å and none at 4.54 Å, −13.0; all at 3.27 Å, half at 3.46 Å and none at 4.54 Å, −10.2; parallel, 0. With each relaxed and with the full k-points, this state lies 16.6 meV per Mn below parallel spins. In the rougher runs, another order has nearly this one's energy, and a gap in PBEsol that is about 0.3 eV narrower. The list leaves out further states, from −9.9 up.", "Band gap (PBEsol): 2.39 eV, direct. That is in the zone of the magnetic cell, which is twice as large as the crystal's primitive cell and folds its bands."]}, "run_times": {"this_calculation": ["PBEsol single point, 16 runs (spin-polarised): from 6 s (11 atoms, 48 k-points, light settings) to 18 s (11 atoms, 324 k-points) on 4 vCPUs (Intel Xeon), summing to 2.4 min.", "PBEsol single point (22 atoms, 180 k-points, spin-polarised): 11 s on 16 vCPUs (Intel Xeon).", "PBEsol relaxation (11 atoms, 80 k-points, spin-polarised, 7 steps): 15 s on 4 vCPUs (Intel Xeon).", "PBEsol relaxation (22 atoms, 180 k-points, spin-polarised, 5 steps): 30 s on 16 vCPUs (Intel Xeon).", "PBEsol single point with band energies, 2 runs (22 atoms, 180 k-points, spin-polarised): 17 s (bands at 89 k-points) and 24 s (bands at 5 k-points) on 16 vCPUs.", "Together these used 33 vCPU-minutes."]}}